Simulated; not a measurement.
{"material": "amorphous SiO₂/largely crystalline HfO₂ with an oxide layer of Ba, at 3.6×10¹⁴ cations/cm²", "family": "thinner and thicker dipole layers between amorphous silica and largely crystalline hafnia", "design": {"dopant": "Ba", "codopant": null, "share": 50, "cations": 4}, "added_cations_1e14_per_cm2": {"Ba": 3.63}, "method": "Learned potentials made this structure. NEP89 quenched the two films, and PET-MAD relaxed them, and then, with every mass set to 25 u, melted the middle of the stack at 5000 K, held it at 3200 K for 4.5 ps, cooled it to 1400 K in 9 ps and then to 100 K, and relaxed it. r²SCAN at 500 eV (PAW, Γ point, dipole correction) then relaxed it for up to 12 steps, towards 0.12 eV/Å. Atoms tagged 0 stayed where the potentials put them, and those tagged 2 moved as one body. The undoped stacks' and crystalline oxides' values were calculated beforehand in the DFT code, with the same PAW files. A threshold shift is the vacuum step of a blank, which is the same stack with a layer of HfO₂, less this stack's. The blank's layer has as many cations as this one. What HSE06 adds to the blank is taken from a blank with eight. No cell was tested for whether bonds still join the silica to the hafnia.", "check_against_measurements": "At this dose the method failed its check. With La, Al and Y, mean shifts from the blank were 0.165 V off, where predicting no shift gives 0.166, though the three came out in the measured order. From the stack with no layer, which wasn't the check's zero, they were 0.05 V off. The measured values were interpolated or scaled from other doses, and the other elements and quantities are unchecked at this one. No measured shift was compared for Ba.", "limits": "There is no silicon channel, gate metal or fixed charge, and the layer was put at the interface by hand. The potentials have no explicit long-range electrostatics. PET-MAD's energies favour large dipoles more than r²SCAN's do, so it probably exaggerates differences between layers. The slab's free faces can set its gap. The melt's height is fixed by an assumed volume for each oxide, which the added thickness mostly repeats.", "note": "This is one small glass. Its step scatters from glass to glass by 0.6 to 1.2 V, depending on the layer, so only the mean of many is a prediction. A state's shares are as the DFT code divides it among the atoms, and another division would give other shares.", "zero_of_the_shifts": "The blank only adds HfO₂ to HfO₂, which should shift nothing, yet its vacuum step lies 0.21 ± 0.05 V from that of the stack with no layer, for an unknown cause. So the zero of these shifts is unsure by about that much, and those from the blank were mostly more negative than the measured ones.", "threshold_shift_of_all_cells_V": {"mean": -0.871, "standard_error": 0.087, "cells": 127, "mean_from_the_stack_with_no_layer": -0.658}, "r2SCAN": {"vacuum_step_hafnia_less_silica_eV": -1.527, "slab_gap_eV": 3.611, "highest_filled_state_shares": {"O": 0.94, "Si": 0.03, "Hf": 0.01, "Ba": 0.02}, "lowest_empty_state_shares": {"O": 0.39, "Si": 0.0, "Hf": 0.61, "Ba": 0.0}, "threshold_shift_V": -0.31, "largest_force_left_eV_per_angstrom": 0.091, "dopants": {"Ba": {"effective_coordination_number": 4.84, "oxygen_bond_angstrom": 2.661, "share_of_its_oxygens_on_Si": 0.68, "share_of_its_oxygens_on_Hf": 0.47}}, "Si_O_Si_bridges": 44, "oxygens_on_one_Si": 8, "O_O_bonds": 0}, "structure_from_the_learned_potentials": {"cell_angstrom": [10.5, 10.5, 28.0], "elements": "O Si Si O O Si Si O O Si O O O O O O Si Si O O O O O Si O O O O O Si O O Si Si Si O O O O O Si O Si O O Si O Si O O O O O O Si Si Si O Si O Si O O O O O Si Si Si O O O O O O O Hf O O Hf Hf O Hf O Hf O O Hf O O O Hf O O Hf O Hf O O Hf O O O O Hf O O O Hf Hf O O O Hf O Hf O Hf O O O Hf O Hf O Hf O O O Hf O O Hf O O Hf O Hf O O O Hf O O Ba O Ba O Ba Ba O O", "tags": "01110110100100100000110011110000010110001101001101000110001101001101100012212112121121211212222111121122221221122221211121122112121112212211212211111111", "positions_angstrom": [[3.617, 1.126, 7.372], [9.774, 0.806, 11.902], [6.962, 0.604, 11.33], [7.457, 0.784, 9.794], [2.63, 7.328, 5.546], [6.743, 4.713, 10.985], [3.691, 1.184, 11.377], [6.095, 4.151, 5.783], [9.237, 8.444, 16.02], [1.507, 3.139, 6.168], [9.418, 0.23, 6.0], [2.148, 8.373, 10.018], [2.141, 4.634, 5.929], [0.182, 6.115, 5.992], [3.028, 2.174, 12.502], [10.441, 2.784, 5.836], [6.279, 2.517, 5.973], [1.749, 6.162, 6.322], [7.219, 9.412, 6.851], [8.988, 1.961, 7.922], [0.896, 3.745, 13.214], [8.198, 1.33, 12.226], [2.459, 2.173, 5.272], [8.832, 9.543, 6.952], [6.147, 3.324, 10.219], [4.596, 8.264, 11.062], [5.891, 6.057, 10.513], [2.46, 7.808, 12.547], [9.32, 8.074, 6.556], [2.61, 7.685, 8.641], [4.846, 8.746, 6.312], [6.202, 2.205, 7.572], [6.778, 5.261, 6.773], [8.104, 7.983, 14.906], [9.443, 6.507, 6.928], [10.0, 1.237, 10.336], [2.162, 2.173, 14.971], [1.699, 2.822, 7.763], [9.465, 6.393, 8.559], [7.808, 2.2, 5.521], [8.501, 8.628, 11.918], [8.293, 4.974, 10.522], [3.26, 8.761, 6.089], [8.612, 7.576, 10.731], [5.09, 1.649, 5.256], [9.194, 1.832, 6.298], [5.371, 1.032, 11.594], [3.04, 8.659, 11.37], [9.324, 9.931, 8.451], [0.231, 5.922, 10.922], [3.969, 6.852, 8.955], [2.619, 8.9, 7.567], [6.53, 4.688, 8.273], [9.752, 9.684, 11.96], [1.605, 2.359, 13.452], [3.077, 2.262, 8.399], [6.088, 8.315, 7.219], [6.265, 6.781, 6.728], [9.366, 6.184, 10.192], [0.449, 1.237, 12.931], [3.602, 1.123, 5.742], [3.153, 1.641, 9.911], [8.343, 5.433, 6.428], [1.749, 6.509, 7.929], [7.129, 9.535, 11.786], [8.62, 7.888, 13.359], [5.746, 3.326, 8.65], [8.958, 0.874, 9.129], [5.213, 7.351, 9.881], [5.972, 8.356, 8.851], [3.092, 10.142, 5.239], [4.138, 3.494, 8.5], [6.819, 7.791, 17.327], [0.117, 7.828, 20.738], [0.166, 9.579, 22.692], [9.284, 9.413, 18.587], [1.532, 9.578, 21.218], [3.492, 3.991, 17.505], [6.32, 0.653, 17.044], [6.781, 2.571, 21.236], [0.11, 7.847, 18.647], [5.369, 0.826, 20.748], [7.599, 2.547, 17.09], [2.395, 6.178, 15.238], [9.372, 4.322, 22.328], [0.992, 4.298, 16.96], [8.224, 9.575, 22.758], [10.263, 4.283, 18.57], [8.871, 0.9, 17.043], [7.892, 4.321, 20.949], [6.323, 4.4, 17.084], [6.78, 6.072, 21.236], [2.967, 9.576, 22.752], [8.226, 6.075, 22.758], [1.531, 2.577, 21.215], [6.596, 9.632, 19.115], [5.406, 7.82, 18.691], [4.139, 6.372, 18.125], [7.066, 9.218, 15.125], [6.784, 9.573, 21.232], [9.292, 6.259, 18.412], [1.259, 9.629, 19.154], [5.41, 2.571, 22.708], [5.365, 4.32, 20.75], [1.53, 6.078, 21.218], [2.647, 7.828, 20.934], [9.13, 2.593, 18.886], [7.895, 7.823, 20.944], [9.371, 7.824, 22.328], [5.095, 4.466, 18.599], [6.51, 5.995, 19.134], [5.366, 7.816, 20.749], [8.225, 2.571, 22.761], [9.373, 0.824, 22.327], [5.411, 6.069, 22.708], [2.527, 9.832, 17.349], [0.115, 4.326, 20.736], [5.204, 0.685, 18.666], [7.261, 2.453, 15.237], [7.791, 6.417, 15.26], [0.168, 2.577, 22.693], [2.109, 2.552, 16.975], [6.109, 2.578, 18.948], [4.114, 4.325, 22.33], [5.41, 9.573, 22.699], [2.38, 5.877, 17.073], [1.254, 6.016, 19.072], [2.649, 0.825, 20.932], [1.044, 0.754, 17.072], [4.114, 7.824, 22.33], [3.573, 1.243, 17.646], [8.861, 4.207, 16.949], [10.233, 0.851, 18.618], [2.645, 4.33, 20.934], [0.167, 6.075, 22.694], [7.824, 9.657, 17.129], [0.12, 0.831, 20.736], [4.115, 0.824, 22.328], [3.18, 9.707, 15.572], [1.206, 2.588, 18.972], [7.898, 0.823, 20.941], [7.692, 5.894, 17.2], [2.968, 2.576, 22.744], [2.968, 6.078, 22.749], [8.643, 4.106, 13.821], [1.548, 7.906, 17.219], [5.261, 0.653, 14.655], [4.111, 9.362, 18.532], [1.174, 8.397, 14.525], [2.355, 5.341, 12.007], [3.068, 10.245, 11.725], [6.61, 4.457, 12.524]]}, "structure_after_r2SCAN": {"cell_angstrom": [10.5, 10.5, 28.0], "elements": "O Si Si O O Si Si O O Si O O O O O O Si Si O O O O O Si O O O O O Si O O Si Si Si O O O O O Si O Si O O Si O Si O O O O O O Si Si Si O Si O Si O O O O O Si Si Si O O O O O O O Hf O O Hf Hf O Hf O Hf O O Hf O O O Hf O O Hf O Hf O O Hf O O O O Hf O O O Hf Hf O O O Hf O Hf O Hf O O O Hf O Hf O Hf O O O Hf O O Hf O O Hf O Hf O O O Hf O O Ba O Ba O Ba Ba O O", "tags": "01110110100100100000110011110000010110001101001101000110001101001101100012212112121121211212222111121122221221122221211121122112121112212211212211111111", "positions_angstrom": [[3.617, 1.126, 7.372], [9.602, 0.653, 11.858], [6.818, 0.581, 11.287], [7.377, 0.746, 9.764], [2.63, 7.328, 5.546], [6.756, 4.703, 10.949], [3.577, 1.146, 11.335], [6.095, 4.151, 5.783], [8.406, 8.004, 16.16], [1.507, 3.139, 6.168], [9.418, 0.23, 6.0], [2.122, 8.33, 10.032], [2.141, 4.634, 5.929], [0.182, 6.115, 5.992], [2.838, 2.06, 12.486], [10.441, 2.784, 5.836], [6.279, 2.517, 5.973], [1.749, 6.162, 6.322], [7.219, 9.412, 6.851], [8.988, 1.961, 7.922], [0.58, 3.519, 12.99], [8.068, 1.246, 12.201], [2.459, 2.173, 5.272], [8.832, 9.543, 6.952], [6.153, 3.303, 10.211], [4.576, 8.22, 11.057], [5.895, 6.034, 10.48], [2.495, 7.758, 12.603], [9.32, 8.074, 6.556], [2.61, 7.685, 8.641], [4.846, 8.746, 6.312], [6.202, 2.205, 7.572], [6.778, 5.261, 6.773], [7.479, 7.684, 14.809], [9.443, 6.507, 6.928], [9.906, 1.158, 10.344], [1.732, 1.967, 14.869], [1.699, 2.822, 7.763], [9.465, 6.393, 8.559], [7.808, 2.2, 5.521], [8.205, 8.534, 11.893], [8.296, 4.921, 10.449], [3.26, 8.761, 6.089], [8.357, 7.51, 10.69], [5.09, 1.649, 5.256], [9.194, 1.832, 6.298], [5.241, 1.043, 11.518], [3.022, 8.578, 11.379], [9.324, 9.931, 8.451], [0.117, 6.128, 11.039], [3.969, 6.852, 8.955], [2.619, 8.9, 7.567], [6.53, 4.688, 8.273], [9.503, 9.531, 11.938], [1.338, 2.183, 13.318], [3.077, 2.262, 8.399], [6.088, 8.315, 7.219], [6.265, 6.781, 6.728], [9.289, 6.205, 10.192], [0.305, 0.964, 12.873], [3.602, 1.123, 5.742], [3.048, 1.625, 9.892], [8.343, 5.433, 6.428], [1.749, 6.509, 7.929], [6.9, 9.505, 11.732], [8.252, 7.798, 13.358], [5.746, 3.326, 8.65], [8.886, 0.857, 9.11], [5.218, 7.332, 9.87], [5.972, 8.356, 8.851], [3.092, 10.142, 5.239], [4.138, 3.494, 8.5], [5.701, 7.436, 16.99], [-1.011, 7.481, 20.451], [-0.962, 9.232, 22.406], [8.186, 9.13, 18.483], [0.404, 9.231, 20.931], [2.421, 3.669, 17.359], [5.273, 0.3, 16.786], [5.652, 2.224, 20.95], [-1.017, 7.53, 18.249], [4.241, 0.479, 20.461], [6.546, 2.19, 16.795], [1.556, 5.797, 14.962], [8.244, 3.975, 22.042], [-0.051, 3.944, 16.642], [7.096, 9.228, 22.471], [9.199, 3.958, 18.278], [7.82, 0.527, 16.801], [6.764, 3.974, 20.663], [5.274, 4.063, 16.775], [5.652, 5.725, 20.949], [1.839, 9.229, 22.466], [7.098, 5.728, 22.471], [0.403, 2.23, 20.928], [5.512, 9.259, 18.836], [4.322, 7.46, 18.397], [3.081, 6.019, 17.838], [6.416, 8.901, 14.935], [5.656, 9.226, 20.945], [8.181, 5.892, 18.172], [0.168, 9.278, 18.836], [4.282, 2.224, 22.422], [4.237, 3.974, 20.463], [0.402, 5.731, 20.931], [1.518, 7.481, 20.647], [8.067, 2.265, 18.589], [6.767, 7.476, 20.658], [8.242, 7.477, 22.041], [4.079, 4.12, 18.325], [5.44, 5.66, 18.848], [4.238, 7.47, 20.462], [7.097, 2.224, 22.475], [8.244, 0.477, 22.04], [4.283, 5.722, 22.422], [1.459, 9.494, 17.088], [-1.013, 3.979, 20.45], [4.138, 0.335, 18.398], [6.359, 2.067, 14.944], [7.066, 6.128, 15.008], [-0.96, 2.23, 22.407], [1.13, 2.222, 16.775], [5.044, 2.232, 18.682], [2.986, 3.978, 22.043], [4.282, 9.226, 22.412], [1.352, 5.538, 16.809], [0.144, 5.688, 18.754], [1.521, 0.478, 20.645], [0.0, 0.463, 16.755], [2.986, 7.477, 22.043], [2.464, 0.891, 17.546], [7.818, 3.865, 16.66], [9.186, 0.532, 18.337], [1.517, 3.983, 20.647], [-0.962, 5.728, 22.408], [6.782, 9.305, 17.001], [-1.008, 0.484, 20.449], [2.987, 0.477, 22.042], [2.223, 9.399, 15.354], [0.127, 2.26, 18.721], [6.769, 0.476, 20.655], [6.644, 5.56, 16.89], [1.84, 2.229, 22.458], [1.84, 5.731, 22.463], [8.303, 3.647, 13.922], [0.544, 7.55, 16.906], [4.385, 0.09, 14.38], [3.049, 9.006, 18.237], [0.528, 8.02, 14.069], [2.166, 5.229, 12.145], [3.032, 10.179, 11.707], [6.602, 4.477, 12.486]]}, "run_times": ["melt and quench of 2 cells with the learned potential PET-MAD, 64 runs (152 atoms): 2,449 to 5,325 s each on 4 vCPUs (AMD EPYC, Intel Xeon).", "r²SCAN relaxation, 127 runs (152 atoms): 85 to 1,193 s each on 16 vCPUs (AMD EPYC, Intel Xeon).", "HSE06 single point, 4 runs (152 atoms): 328 to 542 s each on 16 vCPUs (AMD EPYC)."]}